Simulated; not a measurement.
{"formula": "Na2Mn(SO4)2·4H2O", "space_group": "P2_1/c", "property": "lattice thermal conductivity", "of": {"temperature_K": 600}, "method": {"name": "the phonons' Boltzmann equation with three-phonon, four-phonon and isotope scattering but none by spins, and wave-like tunnelling between branches, on forces from r²SCAN+U", "program": "The DFT code, phono3py 4.13 and FourPhonon 1.3, with our own scripts for the force constants", "known_error": "In our tests near 300 K, some in PBEsol, crystals that were too anharmonic for this method or had imaginary modes came out at 0.3 to 4 times the measured value."}, "notes": ["The forces are those of the ferromagnetic state that was calculated, at 0 K. Heat that the spins carry is left out, and so is their scattering of phonons. That scattering would lower the lattice's part, above all where the spins are disordered. In our test at 300 K, MnF₂, MnO and MnTe, and NiO and Fe₂O₃ with a U, came out at 0.7 to 1.4 times their measured conductivities, but Cr₂O₃ at 3.4 times.", "An element's sites are numbered in the order in which the structure lists them.", "Wavevectors q are in the reciprocal axes of the conventional cell.", "The remaining notes are on the crystal's structure and ground state.", "In our tests on oxides of divalent Mn or Ni, the gap in r²SCAN with a U was mostly too narrow, by up to 1.8 eV.", "r²SCAN+U can choose the wrong magnetic order, or give one to a crystal that really has none."], "caution": "Some of these results are doubtful; see the notes after them.", "structure": {"cell": {"a": 5.479, "b": 8.338, "c": 11.187, "beta": 99.38}, "sites": [["Na", "4e", 0.1213, 0.0752, 0.3652], ["Mn", "2a", 0, 0, 0], ["H", "4e", 0.2439, 0.7173, 0.0142], ["H", "4e", 0.2212, 0.6426, 0.3363], ["H", "4e", 0.2375, 0.0448, 0.8112], ["H", "4e", 0.3366, 0.7066, 0.6386], ["S", "4e", 0.3806, 0.2089, 0.6364], ["O", "4e", 0.1261, 0.5421, 0.3281], ["O", "4e", 0.1862, 0.7216, 0.5789], ["O", "4e", 0.2148, 0.0833, 0.5785], ["O", "4e", 0.3259, 0.1353, 0.0743], ["O", "4e", 0.3556, 0.2242, 0.767], ["O", "4e", 0.3559, 0.6682, 0.8691]], "relaxed_in": "r²SCAN+U (U = 1.7 eV on Mn)", "starting_structure": "a measured one from the Crystallography Open Database"}, "values": {"conductivity_W_per_m_K": null}, "ground_state": {"method": "r²SCAN+U", "program": "dft", "energy_above_hull_meV_per_atom": 0, "magnetic_order": "ferromagnetic", "kind_of_order_is_decided_in_this_method": false}, "notes_on_the_results": {"notes": ["The conductivity isn't settled, since the calculation gives its phonons a mean width of 29.1% of their frequencies, counting none as over 100%, which is too wide for the method, whose limit is 8%. That width may be the method's error, since the crystal has stiff bonds, with phonons up to 3528 cm⁻¹, and where such bonds swing, as in a molecular ion, this method can overstate four-phonon scattering. Without four-phonon scattering, whose calculated rates are unsure once they are so high, the mean width would be 7.8%. The fitted force constants give no imaginary phonon.", "The solution itself came to 1.45 W/(m K), as a mean over directions. That and the figures below may be far off, and count as no values. In our tests, crystals that were too anharmonic mostly came out at 0.4 to 0.9 times their measured conductivities, but CuI at 4 times. The force constants were fitted to the forces in 70 randomly displaced supercells, with Born charges found by perturbation theory with PBEsol+U, on the crystal as relaxed in that, with a U of 3.9 eV on Mn.", "By direction, the solution came to 1.38 W/(m K) along a, 1.57 along b and 1.37 along c, and its principal values are 1.32, 1.46 and 1.57. The lowest lies 37° from c.", "The heat capacity is 3.09 MJ/(m³ K). In displacements as large as classical thermal motion's, the cubic forces are 23% of the harmonic ones. The strongest bonds set that figure, which says little of a loosely held atom. Over all the modes, most of which carry little heat, the phonons' widths are on average 29.1% of their frequencies, and would be 7.8% without four-phonon scattering. Four-phonon collisions make 39% of the scattering of those that carry the heat.", "Half of the heat is carried by phonons below 42 cm⁻¹, and nine tenths below 132, in a spectrum that reaches 3528 and whose widest gap runs from 1682 to 3326. Half is carried by free paths of over 3.3 nm, in modes that hold 0.34% of the heat capacity. Half is carried by phonons that are faster than 2.5 km/s, and half by those that live longer than 1.3 ps. These medians follow whichever modes still carry the heat, so more scattering can raise them.", "By frequency, in steps of 25 cm⁻¹ from zero, the shares of the heat are 6, 51, 26, 3, 3, 2, 2, 1 and 1%, with 5% above 225. By branch, counted from the lowest at each wavevector, the first 6 carry 33, 26, 15, 5, 5 and 0%, and the other 144 together 15%.", "These are the 8 modes with the largest shares of the heat on this mesh of 105 wavevectors, each with its number of equivalent wavevectors, its frequency, speed and lifetime, and their joint share: branch 3 at q = (1/7, 0, 0), ×2, 42 cm⁻¹, 4.4 km/s, 2.2 ps, 5.5%; branch 3 at q = (0, 1/5, 0), ×2, 37 cm⁻¹, 4.4 km/s, 2.1 ps, 4.8%; branch 1 at q = (0, 1/5, 0), ×2, 23 cm⁻¹, 2.8 km/s, 4.5 ps, 4.0%; branch 2 at q = (0, 0, 1/3), ×2, 29 cm⁻¹, 2.8 km/s, 3.1 ps, 4.0%; branch 1 at q = (1/7, 1/5, 0), ×4, 28 cm⁻¹, 2.4 km/s, 3.0 ps, 3.8%; branch 2 at q = (1/7, 1/5, 0), ×4, 34 cm⁻¹, 2.7 km/s, 2.4 ps, 3.8%; branch 1 at q = (0, 0, 1/3), ×2, 27 cm⁻¹, 2.5 km/s, 3.4 ps, 3.5%; branch 1 at q = (0, 1/5, 1/3), ×4, 36 cm⁻¹, 2.8 km/s, 1.8 ps, 3.3%. The modes nearest Γ also stand for the longer waves that the mesh misses, so their shares, and those of the lowest frequencies, depend on the mesh. The four-phonon rates are sampled at random, so the lifetime and share of a mode that is scattered mostly that way can be far off.", "It would be 14% higher without four-phonon scattering, the same with one isotope of each element, and the same by relaxation times. Tunnelling between modes gives 85% of it, or 1.2 W/(m K), which is left out of the shares of the heat above. Our own correction for the longest sound waves, which phono3py's mesh samples poorly, gives 3% of the conductivity. In grains of 100 nm, whose walls scatter every phonon, it is 1.44 W/(m K), or 99% as much. That includes 1.2 W/(m K) of tunnelling, which was calculated again with the walls' scattering added to the modes' widths. Of the heat in those grains, tunnelling aside, half is carried below 42 cm⁻¹ and nine tenths below 139, and the lowest three branches carry 73%. With tunnelling, the conductivity within such a grain is 1.37 W/(m K) along a, 1.56 along b and 1.36 along c. Tunnelling isn't calculated again for the mean values without four-phonon scattering and with one isotope of each element, but is held at 1.2 W/(m K).", "By the fitted force constants, the lowest optical mode at Γ is 59 cm⁻¹, with 63% of its kinetic energy on O (26% on O4 and 19% on O3) and 18% on Mn; and the lowest mode of the waves that double the cell, at q = (0, 0, 1/2), is 39 cm⁻¹, moving the atoms mostly along b, with 54% of its kinetic energy on O (13% on O4 and 12% on O3), 17% on S, 15% on Mn and 12% on Na. Under 40 cm⁻¹ the fit can be off by tens of cm⁻¹, and can hide a weak instability. A mode can be low because its atoms are heavy, so these shares needn't show which atom is held most loosely.", "At 600 K its phonons are strongly damped. Heat then also shifts their frequencies, which is left out, and can change the value by a third or more. The widths and the four-phonon share may be too high, and the conductivity too low, since the crystal has stiff bonds, with phonons up to 3528 cm⁻¹, and where such bonds swing, as in a molecular ion, this method can overstate four-phonon scattering. Hydrogen's zero-point motion is large, and its effect on the force constants is left out. In our test, r²SCAN gave LiH 1.5 times its measured conductivity, and NaH 3 times a pressed pellet's.", "A separate calculation of its harmonic spectrum, by frozen waves, found no imaginary mode at its own wavevectors.", "The remaining notes are on the crystal's structure and ground state.", "The magnetic order is undecided, since the lowest states are too close to rank with confidence.", "The gap depends on the order: in r²SCAN+U and on the same k-points, another state, with opposed spins and no net moment, has a gap that is 0.11 eV wider."]}, "run_times": {"this_property": ["Drawing of randomly displaced supercells: 7 s on 4 vCPUs (AMD EPYC).", "r²SCAN+U single point, 74 runs (spin-polarised): from 27 s (250 atoms, 1 k-point) to 2.3 min (250 atoms, 4 k-points) on 16 vCPUs (Intel Xeon), summing to 77 min.", "PBEsol+U single point, 2 runs (50 atoms, spin-polarised): 14 s (24 k-points) and 41 s (84 k-points) on 16 vCPUs (Intel Xeon).", "PBEsol+U relaxation (50 atoms, 24 k-points, spin-polarised, 8 steps): 60 s on 16 vCPUs (Intel Xeon).", "PBEsol+U single point with band energies, 2 runs (50 atoms, 84 k-points, spin-polarised): 40 s (bands at 5 k-points) and 81 s (bands at 74 k-points) on 16 vCPUs (Intel Xeon).", "PBEsol+U DFPT permittivity and Born charges with their ground state (50 atoms, 16 k-points, further k-points of its own for the field's response, spin-polarised): 96 s on 16 vCPUs (Intel Xeon).", "phono3py and FourPhonon, phonon Boltzmann transport with three-phonon scattering and randomly sampled four-phonon processes, after a fit of force constants to given forces (50 atoms, 105 three-phonon q-points): 23 min on 16 vCPUs (AMD EPYC).", "Together these used 28 vCPU-hours."]}}